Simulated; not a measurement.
{"formula": "RbCu(CO3)2", "space_group": "R-3", "property": "magnetic ground state among collinear orders", "method": {"name": "r²SCAN", "program": "dft", "known_error": "On insulators without a U in our tests, it told rightly whether a magnet has a net moment or is an antiferromagnet in 124 of 135, missed measured ordered moments by 0.4 μB on average, and gave an order to 9 of 22 that really have none. Its competing phases and elements may have used any of our builds. Put on one zero, their energies agreed within 0.13 meV per atom in nine of ten, but about one magnetic run in fifty ended in another state."}, "notes": ["The moments are spins alone, and a site's is that within a sphere whose radius is about 0.4 of its atom's shortest bond."], "caution": "Some of these results are doubtful; see the notes after them.", "values": {"magnetic_order": "ferromagnetic", "kind_of_order_is_decided_in_this_method": false, "net_moment_μB_per_formula_unit": 2.0, "magnetisation_T": 0.18, "site_moments_μB": {"Cu": 1.01, "O": 0.12}, "list_of_orders": [{"order": "parallel spins", "energy_meV_per_magnetic_atom": 0}, {"order": "spins opposed in none of the Cu–Cu pairs at 4.75 Å and all at 7.09 Å", "energy_meV_per_magnetic_atom": 0.0}, {"order": "spins opposed in 1/3 of the Cu–Cu pairs at 4.75 Å and 5/6 at 7.09 Å", "energy_meV_per_magnetic_atom": 18.9}, {"order": "spins opposed in 2/3 of the Cu–Cu pairs at 4.75 Å and 1/3 at 7.09 Å", "energy_meV_per_magnetic_atom": 39}]}, "structure": {"cell": {"a": 4.747, "c": 19.609}, "sites": [["Rb", "3a", 0, 0, 0], ["Cu", "3b", 0, 0, 0.5], ["C", "6c", 0, 0, 0.2224], ["O", "18f", 0.0388, 0.2875, 0.2249]], "relaxed_in": "r²SCAN", "starting_structure": "a calculated one from the Alexandria database"}, "ground_state": {"method": "r²SCAN", "program": "dft", "energy_above_hull_meV_per_atom": 16}, "notes_on_the_results": {"notes": ["By their coarse meshes of k-points, the list's energies can be several meV off.", "The magnetic order is undecided, since the lowest states are too close to rank with confidence. One of them has opposed spins and no net moment, and the values are for another.", "This is the lowest state found from six collinear starts. The list's distances and energies, per Cu, are from rougher runs with fewer k-points, on the structure relaxed from parallel spins. With the full k-points, and relaxed only where that promised a gain, the best other state lies within 0.1 meV per Cu of it. The list leaves out further states, from +39 up.", "Without a U, the gap in r²SCAN of a compound with moments on an open d shell can be several times too narrow."]}}